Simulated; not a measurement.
{"formula": "C8H12B2N4O5", "space_group": "P2_12_12", "property": "effective masses", "method": {"name": "r²SCAN+rVV10 without spin–orbit coupling or phonons, as the bare bands' conductivity masses, averaged over each edge's carriers at 300 K", "program": "The DFT code and BoltzTraP2 26.3.1", "known_error": "We have no test on crystals of molecules or on bands as narrow as its electrons', whose masses depend strongly on the functional, and whose real carriers often hop as small polarons."}, "notes": ["A carrier's mass is the harmonic mean over directions.", "The distance to the next band is the least at one k-point, among the states within 0.1 eV of the edge.", "Values are capped at 50 mₑ. A heavier mass is only rough, and the interpolation's noise can make it far too light.", "Coordinates of k are in the reciprocal axes of the conventional cell.", "The remaining notes are on the crystal's structure and ground state.", "In a crystal of molecules, the gap in r²SCAN+rVV10 was typically 35 to 45% narrower than by G₀W₀ in our tests."], "caution": "Some of these results are doubtful; see the notes after them.", "structure": {"cell": {"a": 7.607, "b": 20.388, "c": 3.528}, "sites": [["C", "4c", 0.0342, 0.3655, 0.2247], ["C", "4c", 0.1099, 0.3041, 0.1735], ["C", "4c", 0.1455, 0.412, 0.389], ["C", "4c", 0.1284, 0.8393, 0.5892], ["H", "4c", -0.0078, 0.8295, 0.5187], ["H", "4c", 0.0356, 0.2637, 0.0518], ["H", "4c", 0.0571, 0.967, 0.3131], ["H", "4c", 0.1004, 0.4615, 0.445], ["H", "4c", 0.1749, 0.0404, -0.0545], ["H", "4c", 0.2137, 0.7032, 0.8471], ["B", "4c", 0.1583, 0.6163, 1.094], ["O", "2a", 0, 0, 0.1491], ["O", "4c", 0.2123, 0.5546, 0.168], ["O", "4c", 0.2376, 0.1596, 0.0969], ["N", "4c", 0.1872, 0.8996, 0.521], ["N", "4c", 0.2234, 0.7903, 0.734]], "relaxed_in": "r²SCAN+rVV10", "starting_structure": "a measured one from the Crystallography Open Database"}, "values": {"electron_mass_mₑ": 4.0, "electron_masses_by_direction_mₑ": {"along c": 1.8, "along a": 5.0, "along b": "over 50"}, "electron_density_of_states_mass_mₑ": 4.6, "effective_density_of_conduction_states_at_300_K_per_cm3": 2.5e+20, "conduction_bottom_at": "zone-boundary point k = (0, 0, 0.5)", "distance_to_the_next_conduction_band_eV": 0.0, "hole_mass_mₑ": 2.5, "hole_masses_by_direction_mₑ": {"along b": 1.2, "along a": 3.3, "along c": 38}, "hole_density_of_states_mass_mₑ": 4.5, "effective_density_of_valence_states_at_300_K_per_cm3": 2.4e+20, "valence_top_at": "Γ", "distance_to_the_next_valence_band_eV": 0.0}, "ground_state": {"method": "r²SCAN+rVV10", "program": "dft", "energy_above_hull_meV_per_atom": 228, "magnetic_order": "none"}, "notes_on_the_results": {"notes": ["Electrons, whose edge lies at the zone-boundary point k = (0, 0, 0.5): 1.84 mₑ along c, 5.05 along a and 110 along b, with a harmonic mean of 4.00. Their density-of-states mass, with all bands and valleys, is 4.63 mₑ. At the edge's own wavevector, the next band lies 0.01 eV higher. Among the states within 0.1 eV of the edge, that vertical distance falls to zero.", "A check of the slopes at some points suggests that the interpolation makes the holes about 9% too light.", "The remaining notes are on the crystal's structure and ground state.", "The crystal's relaxation moved far from the starting structure.", "Its volume ends 7% smaller than in the measured structure from which it began. The calculation leaves out thermal and zero-point expansion."]}, "run_times": {"this_property": ["r²SCAN+rVV10 single point with band energies, 6 runs (62 atoms, 20 k-points): from 22 s (bands at 33 k-points) to 3.1 min (bands at 320 k-points) on 16 vCPUs (Intel Xeon), summing to 10 min.", "BoltzTraP2, band interpolation and Boltzmann transport (62 atoms, 13 bands, 618 irreducible k-points): 18 s on 4 vCPUs (AMD EPYC).", "Together these used 2.8 vCPU-hours."]}}